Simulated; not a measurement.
{"formula": "C15H19ClO3", "space_group": "P-1", "property": "effective masses", "method": {"name": "r²SCAN+rVV10 without spin–orbit coupling or phonons, as the bare bands' conductivity masses, averaged over each edge's carriers at 300 K", "program": "The DFT code and BoltzTraP2 26.3.1"}, "notes": ["A carrier's mass is the harmonic mean over directions.", "The distance to the next band is the least at one k-point, among the states within 0.1 eV of the edge.", "A density-of-states mass gives the effective density of states at 300 K, and can lie under the conductivity mass where a band isn't parabolic.", "Values are capped at 50 mₑ. A heavier mass is only rough, and the interpolation's noise can make it far too light.", "Coordinates of k are in the reciprocal axes of the conventional cell.", "The remaining notes are on the crystal's structure and ground state.", "In a crystal of molecules, the gap in r²SCAN+rVV10 was typically 35 to 45% narrower than by G₀W₀ in our tests."], "caution": "Some of these results are doubtful; see the notes after them.", "values": {"electron_mass_mₑ": 12, "electron_masses_by_direction_mₑ": {"at 2° from a": 4.7, "at 12° from [01−1]": 47, "at 12° from [1−1−1]": "over 50"}, "electron_density_of_states_mass_mₑ": 9.3, "effective_density_of_conduction_states_at_300_K_per_cm3": 7.1e+20, "conduction_bottom_at": "zone-boundary point k = (0.5, 0, 0)", "distance_to_the_next_conduction_band_eV": 0.04, "hole_mass_mₑ": "over 50", "hole_masses_by_direction_mₑ": {"at 2° from [101]": 36, "at 15° from [10−1]": "over 50", "at 2° from the normal to the ac plane": "over 50"}, "hole_density_of_states_mass_mₑ": 15, "effective_density_of_valence_states_at_300_K_per_cm3": 1.4e+21, "valence_top_at": "near k = (−0.11, 0.19, 0.4)", "distance_to_the_next_valence_band_eV": 0.03}, "structure": {"cell": {"a": 8.392, "b": 9.09, "c": 10.428, "alpha": 71.42, "beta": 75.01, "gamma": 73.03}, "sites": [["C", "2i", 0.0122, 0.2132, 0.2745], ["C", "2i", 0.0184, 0.2589, 0.1329], ["C", "2i", 0.1136, 0.6248, 0.92], ["C", "2i", 0.1048, 0.0979, 0.834], ["C", "2i", 0.122, 0.7173, 0.6376], ["C", "2i", 0.1963, 0.2583, 0.5974], ["C", "2i", 0.25, 0.5511, 0.8343], ["C", "2i", 0.252, 0.5988, 0.6927], ["C", "2i", 0.2558, 0.1351, 0.7235], ["C", "2i", 0.3487, 0.5551, 0.2732], ["C", "2i", 0.382, 0.4217, 0.9014], ["C", "2i", 0.3737, -0.0154, 0.6903], ["C", "2i", 0.3679, 0.8085, 0.0889], ["C", "2i", 0.4752, 0.266, 0.7219], ["C", "2i", 0.466, 0.6665, 0.1861], ["H", "2i", 0.0224, 0.2068, 0.8584], ["H", "2i", 0.0322, 0.0434, 0.7969], ["H", "2i", 0.1123, 0.586, 1.0297], ["H", "2i", 0.1256, 0.2045, 0.0663], ["H", "2i", 0.1094, 0.2141, 0.5651], ["H", "2i", 0.1284, 0.3713, 0.6218], ["H", "2i", 0.1279, 0.7566, 0.5274], ["H", "2i", 0.1454, 0.015, 0.9275], ["H", "2i", 0.2362, 0.623, 0.327], ["H", "2i", 0.301, 0.2781, 0.5122], ["H", "2i", 0.2636, 0.8767, 0.1488], ["H", "2i", 0.3045, 0.9275, 0.652], ["H", "2i", 0.3107, 0.505, 0.2068], ["H", "2i", 0.3547, 0.5474, 0.6213], ["H", "2i", 0.3172, 0.7642, 0.0258], ["H", "2i", 0.4094, 0.4574, 0.3501], ["H", "2i", 0.4189, 0.9002, 0.7817], ["H", "2i", 0.4821, 0.012, 0.6113], ["H", "2i", 0.4496, 0.8862, 0.0204], ["O", "2i", 0.3414, 0.2049, 0.7906], ["O", "2i", 0.3702, 0.3855, 0.0259], ["O", "2i", 0.4552, 0.735, 0.3953], ["Cl", "2i", 0.1738, 0.0627, 0.3418]], "relaxed_in": "r²SCAN+rVV10", "starting_structure": "a measured one from the Crystallography Open Database"}, "ground_state": {"method": "r²SCAN+rVV10", "program": "dft", "energy_above_hull_meV_per_atom": 155, "magnetic_order": "none"}, "notes_on_the_results": {"notes": ["Electrons, whose edge lies at the zone-boundary point k = (0.5, 0, 0): 4.74 mₑ at 2° from a, 47.0 at 12° from [01−1] and 120 at 12° from [1−1−1], with a harmonic mean of 12.5. Their density-of-states mass, with all bands and valleys, is 9.32 mₑ. At the edge's own wavevector, the next band lies 0.23 eV higher. Among the states within 0.1 eV of the edge, that vertical distance falls to about 0.04 eV.", "Holes, whose edge lies at a point near k = (−0.11, 0.19, 0.4): 36.3 mₑ at 2° from [101], 54 at 15° from [10−1] and 230 at 2° from the normal to the ac plane, with a harmonic mean of 59. Their density-of-states mass, with all bands and valleys, is 14.9 mₑ. At the edge's own wavevector, the next band lies 0.10 eV lower. Among the states within 0.1 eV of the edge, that vertical distance falls to about 0.03 eV.", "HSE06 puts the conduction bottom at zone-boundary point k = (0.5, 0, 0.5), so the electrons' masses may differ from these.", "HSE06 puts the valence top at zone-boundary point k = (0.5, 0, 0.5), so the holes' masses may differ from these.", "The remaining notes are on the crystal's structure and ground state.", "Its volume ends 10% smaller than in the measured structure from which it began. The calculation leaves out thermal and zero-point expansion."], "on_the_method": {"known_error": "We have no test on crystals of molecules or on bands as narrow as its electrons' and holes', whose masses depend strongly on the functional, and whose real carriers often hop as small polarons."}}, "run_times": {"this_property": ["r²SCAN+rVV10 single point with band energies, 6 runs (76 atoms, 18 k-points): from 7 s (bands at 1 k-point) to 2.0 min (bands at 320 k-points) on 16 vCPUs, summing to 5.3 min.", "BoltzTraP2, band interpolation and Boltzmann transport (76 atoms, 6 bands, 263 irreducible k-points): 3 s on 4 vCPUs (AMD EPYC).", "Together these used 86 vCPU-minutes."]}}